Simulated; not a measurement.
{"formula": "Rb2CrCl4F2", "space_group": "Fmmm", "property": "refractive index and optical absorption", "method": {"name": "r²SCAN+U+rVV10 by independent particles, moved to HSE06's gap, without excitons, local fields, phonons or spin–orbit coupling", "program": "dft", "known_error": "We have no test on magnets, and in our tests on 54 other crystals with direct gaps over 1.2 eV, it missed the refractive index measured below the gap by 3% on average."}, "notes": ["The onsets share the error of HSE06's gap. In our tests on 44 magnetic insulators of 3d metals, HSE06 missed the measured gap, mostly an edge of absorption, by 0.7 eV on average, and was usually too wide.", "The remaining notes are on the crystal's structure and ground state.", "In our tests on five chlorides and bromides, the gap in r²SCAN with a U was up to 1.5 eV too narrow. We have tested no fluoride, whose gap may be several eV too narrow.", "r²SCAN+U+rVV10 can choose the wrong magnetic order, or give one to a crystal that really has none.", "With a U, an order of the d orbitals can distort a crystal far more than it really does."], "caution": "Some of these results are doubtful; see the notes after them.", "structure": {"cell": {"a": 9.186, "b": 9.557, "c": 9.865}, "sites": [["Rb", "8f", 0.25, 0.25, 0.25], ["Cr", "4a", 0, 0, 0], ["Cl", "8h", 0, 0.2407, 0], ["Cl", "8i", 0, 0, 0.2364], ["F", "8g", 0.1947, 0, 0]], "relaxed_in": "r²SCAN+U+rVV10 (U = 1 eV on Cr)", "starting_structure": "a calculated one, made by putting other elements into a structure from the Materials Project or the Crystallography Open Database and relaxing it with the learned potential PET-OMat"}, "values": {"refractive_index_at_long_wavelengths": 1.77, "electronic_permittivity": 3.13, "refractive_index_at_589_nm": 1.84, "refractive_index_at_589_nm_by_polarisation": {"along a": 1.74, "along b": 1.96, "along c": 1.81}, "birefringence_at_long_wavelengths": 0.165, "birefringence_at_589_nm": 0.224, "abbe_number": null, "onset_of_direct_absorption_at_1_per_μm_eV": 2.72, "onset_above_band_gap_eV": 0.86, "onset_of_direct_absorption_at_10_per_μm_eV": 4.11, "direct_absorption_at_589_nm_per_μm": 0.017, "efficiency_of_an_ideal_solar_cell_0.5_μm_thick_by_direct_absorption_percent": 6.6}, "ground_state": {"method": "r²SCAN+U+rVV10", "program": "dft", "energy_above_hull_meV_per_atom": 75, "magnetic_order": "antiferromagnetic"}, "notes_on_the_results": {"notes": ["Every transition is moved up by 1.24 eV, which makes the least direct gap 1.86 eV, as in HSE06. That is also its band gap, to within 0.02 eV.", "The transition across r²SCAN+U+rVV10's least direct gap is forbidden or nearly so: its Kane energy 2|p|²/m is under 0.01 eV. No transition at that point up to 3.0 eV higher has a mean Kane energy of 1 eV.", "Direct absorption that is under 1 per μm, but can still matter in a thick piece, begins at the least direct gap of 1.86 eV.", "Some polarisation reaches 1 per μm at 2.65 eV, and at 3.90 eV all of them do, a spread of 1.24 eV. By axis, it is first reached at 2.86 eV along a, 2.65 eV along b and 3.90 eV along c.", "Up to 9 eV, the mean ε₂, smoothed by 0.1 eV, has 6 peaks, of which the lowest in energy and the most prominent are 0.71 at 3.1 eV, 2.3 at 4.8 eV, 4.5 at 5.3 eV and 2.0 at 8.2 eV.", "Light of 589 nm lies above the direct gap, so the index there is the real part of a complex one, which we haven't tested and which can change fast with the wavelength. The mean index rises by 0.0773 from 656 to 486 nm, for an Abbe number of 10.9, which doesn't count, since the crystal absorbs at or near those wavelengths.", "Sunlight (AM1.5G) offers 18.1 mA/cm² above the band gap of 1.85 eV, of which a film 500 nm thick on a mirror, with no reflection at its front, absorbs 4.7. With only the radiative loss of a perfect absorber with that gap, a film's efficiency would be 6.6%. That is as uncertain as the absorption near the edge.", "The shift exceeds the gap that it corrects, so the strength of the absorption near the edge is uncertain. Where that absorption is strong, the index is uncertain too, even at long wavelengths. In a magnet one shift for all transitions is crude, and those within an ion's own shell, which colour many such crystals, are missing.", "The remaining notes are on the crystal's structure and ground state.", "The crystal's relaxation began in space group I4/mmm with 9 atoms in the primitive cell, and didn't keep that symmetry."]}, "run_times": {"this_property": ["HSE06 single point (18 atoms, 32 k-points, spin-polarised): 54 s on 16 vCPUs (Intel Xeon).", "r²SCAN+U+rVV10 single point with independent-particle optics (18 atoms, 108 k-points, 164 bands, k·p interpolation between the k-points, spin-polarised): 2.3 min on 16 vCPUs (Intel Xeon).", "r²SCAN+U+rVV10 single point with independent-particle optics (18 atoms, 108 k-points, 1 k-point for the optics, 37 empty bands, spin-polarised): 31 s on 16 vCPUs (AMD EPYC).", "Together these used 59 vCPU-minutes."]}}